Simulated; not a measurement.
{"formula": "SrTa2N4", "space_group": "Cmcm", "property": "spin–orbit splittings at the band edges", "method": {"name": "r²SCAN with spin–orbit coupling", "program": "dft", "known_error": "In our tests on 11 semiconductors with no atom heavier than tellurium, r²SCAN's split-off energies were typically 5% under the measured ones (in Carrier and Wei, arXiv:cond-mat/0403409), while its gaps are usually too narrow, and its spin splittings have had only one test against measurement (Sakano et al., arXiv:1205.3005)."}, "notes": ["The bands, and so the gap, were made self-consistent with spin–orbit coupling, with no atom moved.", "The crystal has an inversion, which with time reversal keeps every level twofold, so no band's spins are split.", "Coordinates of k are in the reciprocal axes of the conventional cell."], "values": {"r²SCAN_gap_without_the_coupling_eV": 0.62, "r²SCAN_gap_with_the_coupling_eV": 0.61, "valence_top_at": "Γ", "conduction_bottom_at": "zone-boundary point k = (0, 1, 0)", "valence_spin_splitting_meV": 0, "valence_spin_splitting_coefficient_α_eV_Å": 0, "conduction_spin_splitting_meV": 0, "conduction_spin_splitting_coefficient_α_eV_Å": 0}, "structure": {"cell": {"a": 3.131, "b": 10.521, "c": 10.651}, "sites": [["Sr", "4c", 0, 0.1102, 0.25], ["Ta", "8f", 0, 0.3648, 0.074], ["N", "4a", 0, 0, 0], ["N", "4c", 0, 0.4245, 0.25], ["N", "8f", 0, 0.2547, 0.6038]], "relaxed_in": "r²SCAN", "starting_structure": "a calculated one from the Alexandria database"}, "ground_state": {"method": "r²SCAN", "program": "dft", "energy_above_hull_meV_per_atom": 3, "magnetic_order": "none"}, "notes_on_the_results": {"notes": ["Without the coupling, neither edge is a threefold level that lies clear of the other bands, so no split-off energy is given.", "The remaining notes are on the crystal's structure and ground state.", "At its size, the gap in r²SCAN is typically 20 to 40% too narrow, by our tests, and can be under half the real one."]}, "run_times": {"this_property": ["r²SCAN+SOC single point with band energies (14 atoms, 80 k-points, with a search for the band edges over many further k-points): 15 s on 16 vCPUs (AMD EPYC)."]}}